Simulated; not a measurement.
{"formula": "BaSr2(AsO4)2", "space_group": "R-3m", "property": "point defect", "of": {"defect": "Sr vacancy"}, "method": {"name": "r²SCAN supercell at one k-point, searched from several starting structures in PBEsol, corrected for its size, and set against HSE06's band edges", "program": "VASP 6.6.1, with our DFT code for the band edges and the permittivity, and pydefect 0.10.1 for the correction"}, "notes": ["Charges from +2 to −2 were calculated, in a supercell of 78 atoms whose images lie 11.0 Å apart. There, at one mean-value k-point, away from Γ, VASP relaxed 31 defect structures with PBEsol, and then, with r²SCAN, the best at each charge that the defect held. A relaxation stops, often at its first step in the second functional, once it is predicted to gain under 4 meV more in the first or 8 meV in the second, and that gain is counted. One that runs out of steps may have up to 50 meV left. The size correction (after Kumagai and Oba) uses a static permittivity of 9 to 21 by axis.", "Only the nearest neighbours are listed, so longer bonds may be left out.", "The remaining notes are on the crystal's structure and ground state.", "The gap in r²SCAN is typically 20 to 30% too narrow, by our tests."], "caution": "Some of these results are doubtful; see the notes after them.", "structure": {"cell": {"a": 5.638, "c": 20.449}, "sites": [["Ba", "3a", 0, 0, 0], ["Sr", "6c", 0, 0, 0.2048], ["As", "6c", 0, 0, 0.4092], ["O", "6c", 0, 0, 0.3265], ["O", "18h", 0.1629, 0.8371, 0.5625]], "relaxed_in": "r²SCAN", "starting_structure": "a calculated one, made by putting other elements into a structure from the Materials Project or the Crystallography Open Database and relaxing it with the learned potential PET-OMat"}, "values": {"stable_charges": null, "transition_levels": null, "formation_energy_with_fermi_level_at_valence_band_top_eV": null, "formation_energy_with_fermi_level_in_mid_gap_eV": null}, "ground_state": {"method": "r²SCAN", "program": "our DFT code", "energy_above_hull_meV_per_atom": 10, "magnetic_order": "none"}, "notes_on_the_results": {"notes": ["The band edges are HSE06's, by our DFT code, 6.1 eV apart. Aligned by the mean electrostatic potential, HSE06's valence-band top lies 0.83 eV below r²SCAN's, and its conduction-band bottom 0.32 eV above r²SCAN's, whose gap is 4.95 eV with the supercell's settings. Unless it is said below, a deep level stays put while those edges move, so its depth changes by that edge's shift.", "The defect's levels aren't settled, since the perfect crystal itself gains by the distortion that the defect sets off.", "What follows is what came out all the same, and none of it is settled. Started from the distortion around one of the defect's states, the perfect supercell falls by 0.37 eV in PBEsol, and each state's energy may hold a gain of that kind. As the Fermi level rises through the gap, the defect's charge goes from +2 to 0, then −2. (+2/0) lies 0.57 eV above the valence-band top and 5.53 eV below the conduction-band bottom. It takes more than one electron at once, and there the charge +1 lies at most 0.57 eV higher (which is what a free hole adds to the charge of 0), so the size of any negative U isn't known. (0/−2) isn't settled: at a charge of −1, not every starting structure settled in the search for a distortion that traps its hole. Whatever that state's energy, the charges 0 and −2 cross 1.19 eV above the valence-band top and 4.91 eV below the conduction-band bottom. The charge of 0 may not be stable at all, since the state at a charge of −1 may lie lower.", "At a charge of −2, its 10 nearest O (at first 2.49 to 2.86 Å away) move about 0.15 Å outwards. At a charge of 0, one O atom nearby moves 2.3 Å towards the site, and then has 1 As at 1.67 Å, while one other O atom moves 2.1 Å, and two O have formed a bond of 1.48 Å. At a charge of +2, one O atom nearby moves 2.7 Å, into the empty site, and then has 2 O at 1.41 to 1.54 Å.", "Formation energy, not settled: −0.35 eV with the Fermi level in mid-gap (2.23 eV at the valence-band top and −6.45 eV at the conduction-band bottom), under the conditions of growth that favour the defect most, with a chemical potential, counted from the element at 0 K, of −6.57 eV for Sr, in equilibrium with O₂ gas at 1000 K and 1 bar, solid Sr₃(AsO₄)₂ from the Materials Project and solid SrAs₂O₆ from the Materials Project. Under the conditions that favour it least, it costs 3.53 eV more. Where the energy is below zero, the defect would form until it had moved the Fermi level. These energies put the crystal 10 meV per atom above its competing phases of other formulas, which is within the functional's error, so it is taken as level with them, which narrows the chemical potentials' range or fixes them.", "At a charge of +2, +1 and 0 at least one starting structure didn't settle, or rearranged the whole cell, and is left out. At a charge of 0 or above, the vacancy's holes can bond the anions around it in many ways. So further starting structures brought those anions together, or moved one towards the empty site. The most promising new structures, if any, were also relaxed in r²SCAN, and count where it finds them clearly lower. A still lower one isn't ruled out. Not every starting structure settled in the search for a distortion that traps a hole at a charge of −2, so a lower state at a charge of −1 may have been missed. (+2/0) lies inside r²SCAN's own valence band, and is in the gap only if it really stays put while that edge moves to HSE06's.", "These further numbers aren't settled. At a charge of −1 the search for a trapped hole found one that is bound by 1.63 eV, but without the hole that structure relaxes in PBEsol to 0.34 eV below the counted one at −2. The distortion that traps the hole costs 1.74 eV, so that its light would peak at 2.73 eV. With a calculated band mass of 2.4 free-electron masses, a hydrogen-like model would bind the hole at a charge of −1 by roughly 0.52 eV, though it doesn't hold for so tight an orbit."], "on_the_method": {"known_error": "This sort of defect wasn't checked systematically, but donors' levels deeper than 0.1 eV were 0.4 eV from measured ones on average, and anion vacancies' 0.6 eV; formation energies were 0.5 eV off for Schottky and Frenkel pairs, nearly all in halides, and a like calculation of neutral oxygen vacancies was 0.8 eV off."}}, "run_times": {"this_property": ["Our DFT code, r²SCAN single point (13 atoms, 4×4×4 k-mesh): 7 s on 4 vCPUs (Intel Xeon).", "Our DFT code, HSE06 single point with band energies (13 atoms, 36 k-points, bands at 3 k-points): 36 s on 16 vCPUs (AMD EPYC).", "Our DFT code, r²SCAN single point with band energies (13 atoms, 108 k-points, bands at 4 k-points): 9 s on 4 vCPUs (Intel Xeon).", "Our DFT code, r²SCAN DFPT Γ-point phonons, permittivity and Born charges with their ground state (13 atoms, 4×4×4 k-mesh, further k-points of its own for the field's response): 21 s on 16 vCPUs (AMD EPYC).", "pydefect, finite-size charge corrections, 31 runs: 2 to 5 s each on 4 vCPUs, summing to 81 s.", "Its runs, timed or not, include those on the perfect crystal, and any on an element, but not those behind its hull of competing phases."]}}